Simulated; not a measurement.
{"conductor": "Cu (fcc)", "grain_boundary": "asymmetric 35.4° boundary (1 -4 1)/(-11 -4 5) (Σ27)", "guest": "C", "series": ["One C atom in each repeat of the asymmetric 35.4° boundary (1 -4 1)/(-11 -4 5) (Σ27) of Cu (fcc)"], "method_of_the_energies": "Plane-wave PAW DFT in our DFT code, at 0 K, without vibrations or spin–orbit coupling. The periodic cell has 230 atoms, and two boundaries about 16 Å apart, which an inversion makes alike. r²SCAN relaxed its atoms (to 0.015 eV/Å, on a coarser mesh, and without the program's test for saddles) and its third vector. The energies are single points on a mesh of 24 k-points in the whole zone, in a single layer along the normal, with a Gaussian smearing of 0.15 eV extrapolated to none, and with the search for lower electronic states on. Those in PBEsol and RPBE are on r²SCAN's structures, scaled evenly to each method's own bulk volume. The plane waves fade out smoothly around 540 eV in r²SCAN, 510 eV in PBEsol and 510 eV in RPBE. The segregation energy is the cost of moving the guest to the boundary from the perfect crystal, so a negative one favours the boundary. In the perfect crystal the guest has the lowest of 2 forms that r²SCAN relaxed, in holes that a learned potential proposed or in an atom's place. That cell is fixed, and has 144 sites and 78 k-points. Any of the host's atoms that are gained or lost count at the bulk's energy. The clean boundary has the same cutoffs and k-points.", "method_of_the_resistance": "Landauer transmission at zero bias between two semi-infinite perfect crystals, from plane-wave PAW DFT in our DFT code, in r²SCAN, PBEsol and LAK (the meta-GGA of Lebeda, Aschebrock and Kümmel), all on one structure. The junction's potential comes from a slab of 332 atoms, with about 15 Å or more of each crystal, k-points that span 38 Å or more, a Gaussian smearing of 0.1 eV and no search for lower electronic states. Each crystal's potential comes from a bulk run of its own. The plane waves fade out smoothly around 540 eV in r²SCAN, 510 eV in PBEsol and 570 eV in LAK. The conductance per area, G, is averaged over the electrons' energies at 300 K, with the atoms at rest, and is summed over 72 inequivalent k-points in r²SCAN, on a fixed mesh of 14×10. With G₁ and G₂ the perfect crystals' ballistic conductances, the specific resistance is 1/G − (1/G₁ + 1/G₂)/2, a formula that takes the arriving electrons' directions to be randomised. 1 fΩ m² is 10⁻¹⁵ Ω m². The junction is one boundary of the periodic cell, cut midway to the next on each side, and not relaxed again. The program's second, refined self-consistent run was left out.", "structure_found_by": "The clean boundary is the lowest that r²SCAN relaxed after a search on learned potentials. The learned potential PET-MAD relaxed one C atom in each of 158 of the boundary's holes, which gave 65 unlike sites that lie within 4 Å of its plane and beside a disturbed atom. This series takes that potential's three lowest, and others spread evenly over its ranks. This one was number 35 from the lowest, and r²SCAN relaxed it, with no annealing. The guests repeat with the cell.", "tests": "For three lone O and C atoms at such boundaries in Ru and Cu, finer meshes at the boundary changed the segregation energy by at most 0.025 eV (2.5%). A finer sum over k-points, with 15 Å of each crystal in place of 11, changed the added resistance by at most 3% of itself. Thicker grains weren't tested with a guest. Without one, grains about 1.7 times as thick changed the resistance by 7% in MoSi2, by 4% in Cu and by under 2% in seven other conductors. On 15 ordered grain boundaries in 11 conductors, 25 Å of each crystal in the slab changed the resistance by at most 0.5%. As a second code, SIESTA with TBtrans repeated 21 of our smaller general boundaries and faults in PBEsol, on the same structures and by the same formula. Of those, 9 had guests, and all were drawn at random. Our DFT code's whole resistance differed from SIESTA's by a median 0.9%, and by at most 19%.", "lab_check": "We found no usable measurement of what a known amount of an impurity adds to a boundary's resistance. On elemental metals' clean boundaries this method missed its lab check, as in earlier studies, since real polycrystals resisted up to several times as much. These energies haven't been compared with measurements.", "geometry": {"chosen": "At random, from the boundaries with unlike planes on the two sides that fit a small periodic cell, are turned by over 15° and lie over 10° from a symmetric one, leaving out those near Σ3 to Σ11. It stands for a general boundary, but isn't a draw from a real film's.", "lower grain": {"plane": "(1 -4 1)", "along_x": "[1 0 -1]"}, "upper grain": {"plane": "(-11 -4 5)", "along_x": "[1 -4 -1]"}, "disorientation_deg": 35.4, "that_smallest_equivalent_rotation's_axis_from_the_boundary's_normal_deg": 18, "sigma": 27, "largest_strain_of_either_grain_in_the_plane_percent": 0.0, "r²SCAN_lattice_constants_A": [3.576, 3.576, 3.576]}, "guests_per_nm2": 1.23, "segregation_energy_eV": {"r²SCAN": -0.49, "PBEsol": -0.47, "RPBE": -0.36}, "resistance": {"r²SCAN": {"specific_resistance_fOhm_m2": 0.314, "conductance_per_fOhm_m2": 0.8343, "perfect_crystal's_ballistic_conductance_per_fOhm_m2": 1.13, "percent_of_channels_reflected": 26.2, "percent_that_must_reflect_for_want_of_a_channel_at_the_same_wavevector_of_this_cell": 3.0, "change_in_the_resistance_on_every_other_k_point_percent": 0.7}, "PBEsol": {"specific_resistance_fOhm_m2": 0.309, "conductance_per_fOhm_m2": 0.8392, "perfect_crystal's_ballistic_conductance_per_fOhm_m2": 1.13, "percent_of_channels_reflected": 26.0, "percent_that_must_reflect_for_want_of_a_channel_at_the_same_wavevector_of_this_cell": 3.0, "change_in_the_resistance_on_every_other_k_point_percent": 0.5}, "LAK": {"specific_resistance_fOhm_m2": 0.326, "conductance_per_fOhm_m2": 0.8251, "perfect_crystal's_ballistic_conductance_per_fOhm_m2": 1.13, "percent_of_channels_reflected": 26.9, "percent_that_must_reflect_for_want_of_a_channel_at_the_same_wavevector_of_this_cell": 3.0, "change_in_the_resistance_on_every_other_k_point_percent": 0.6}}, "its_range_across_methods_as_percent_of_their_mean": 5.2, "resistivity_that_one_such_boundary_across_a_line_every_10_nm_would_add_uOhm_cm": {"r²SCAN": 3.14, "PBEsol": 3.09, "LAK": 3.26}, "the_clean_boundary": {"r²SCAN_energy_J_m2": 1.03, "specific_resistance_fOhm_m2": {"r²SCAN": 0.167, "PBEsol": 0.168, "LAK": 0.171}}, "added_resistance": {"fOhm_m2": {"r²SCAN": 0.147, "PBEsol": 0.142, "LAK": 0.155}, "as_percent_of_the_clean": {"r²SCAN": 88.1, "PBEsol": 84.5, "LAK": 90.4}, "agreement": "Every method has the resistance rise.", "fOhm_m2_on_every_other_k_point": {"r²SCAN": 0.15, "PBEsol": 0.144, "LAK": 0.158}}, "the_boundary": {"about": "In r²SCAN, against the perfect crystal with as many atoms. An atom is disturbed if its dozen or so nearest neighbours lie, as a root mean square, over 0.25 Å from their places on either side. Those counts, the distances and the holes are of the host's atoms alone. A guest's neighbours reach to 1.25 times its shortest bond to another element, allowing for the atoms' sizes.", "guests": [{"height_over_the_boundary's_plane_A": 0.5, "neighbours_A": [["Cu", 1.91], ["Cu", 1.91], ["Cu", 1.94], ["Cu", 1.96], ["Cu", 1.97], ["Cu", 2.06]], "Voronoi_volume_A3": 7.7, "Bader_charge_e": -0.99}], "the_guest_in_the_bulk": {"sort": "an added atom", "neighbours_A": [["Cu", 1.9], ["Cu", 1.91], ["Cu", 1.91], ["Cu", 1.91], ["Cu", 1.91], ["Cu", 1.91]], "Voronoi_volume_A3": 6.9, "Bader_charge_e": -1.01}, "farthest_that_a_host_atom_moved_A": 0.42, "with_the_guests": {"repeat's_area_A2": 81.4, "excess_volume_A3_per_A2": 0.38, "disturbed_atoms_per_nm2": 47.9, "thickness_of_their_layer_A": 6.4, "change_in_pairs_within_3.05_A_per_nm2": {"Cu–Cu": -22.1}, "shortest_distances_A": {"Cu–Cu": {"here": 2.27, "in_the_bulk": 2.53}}, "roomiest_hole's_distance_to_its_atoms_A": {"here": 2.04, "in_the_bulk": 1.79}}, "clean": {"repeat's_area_A2": 81.4, "excess_volume_A3_per_A2": 0.3, "disturbed_atoms_per_nm2": 46.7, "thickness_of_their_layer_A": 6.3, "change_in_pairs_within_3.05_A_per_nm2": {"Cu–Cu": -11.1}, "shortest_distances_A": {"Cu–Cu": {"here": 2.29, "in_the_bulk": 2.53}}, "roomiest_hole's_distance_to_its_atoms_A": {"here": 1.98, "in_the_bulk": 1.79}}}, "structure": {"repeat_in_the_plane_A": [[7.5851, 0.0, 0.0], [2.5284, 10.727, 0.0]], "lower_crystal": {"fills_the_heights_below_A": -0.211, "vectors_A": [[-2.5284, 0.0, 0.0], [0.0, -10.727, 0.0], [1.2642, -4.1716, 0.4214]], "atoms_A": [["Cu", 3.793, 10.727, 0.0]]}, "atoms_between_A": [["Cu", 1.274, 0.0, -0.003], ["Cu", 3.793, 0.0, 0.0], ["Cu", 6.311, 0.0, 0.003], ["Cu", 7.575, 6.559, 0.434], ["Cu", 2.521, 6.561, 0.443], ["Cu", 5.047, 6.562, 0.449], ["Cu", 3.808, 2.378, 0.82], ["Cu", 6.335, 2.382, 0.828], ["Cu", 1.288, 2.385, 0.834], ["Cu", 2.508, 8.933, 1.284], ["Cu", 7.568, 8.939, 1.286], ["Cu", 5.031, 8.938, 1.307], ["Cu", 1.266, 4.764, 1.665], ["Cu", 6.336, 4.762, 1.665], ["Cu", 3.798, 4.755, 1.666], ["Cu", 7.611, 0.578, 2.054], ["Cu", 5.051, 0.583, 2.078], ["Cu", 2.543, 0.577, 2.11], ["Cu", 8.822, 7.156, 2.545], ["Cu", 6.317, 7.16, 2.558], ["Cu", 3.766, 7.141, 2.578], ["Cu", 7.619, 2.998, 2.936], ["Cu", 5.06, 2.97, 2.939], ["Cu", 2.569, 2.946, 2.961], ["Cu", 6.309, 9.537, 3.406], ["Cu", 8.818, 9.53, 3.431], ["Cu", 3.72, 9.519, 3.433], ["Cu", 5.094, 5.336, 3.735], ["Cu", 2.495, 5.289, 3.749], ["Cu", 7.597, 5.378, 3.817], ["Cu", 6.386, 1.16, 4.055], ["Cu", 1.281, 1.169, 4.162], ["Cu", 3.861, 1.161, 4.236], ["Cu", 5.058, 7.778, 4.661], ["Cu", 2.404, 7.713, 4.667], ["Cu", 7.549, 7.76, 4.736], ["Cu", 6.319, 3.592, 5.0], ["Cu", 1.295, 3.5, 5.074], ["Cu", 3.815, 3.451, 5.179], ["Cu", 4.991, 10.158, 5.472], ["Cu", 7.546, 10.08, 5.608], ["Cu", 3.812, 5.909, 5.638], ["Cu", 2.438, 10.232, 5.726], ["Cu", 8.868, 5.794, 5.968], ["Cu", 6.322, 6.07, 5.971], ["Cu", 5.98, 1.522, 6.279], ["Cu", 1.273, 1.532, 6.539], ["Cu", 3.618, 8.295, 6.626], ["Cu", 3.629, 1.294, 6.682], ["Cu", 6.147, 8.574, 7.018], ["Cu", 8.613, 8.078, 7.036], ["Cu", 7.438, 3.328, 7.166], ["Cu", 4.933, 4.427, 7.26], ["Cu", 2.596, 3.605, 7.417], ["C", 6.771, 5.067, 7.565], ["Cu", 3.001, 6.176, 7.743], ["Cu", 4.432, 10.306, 7.85], ["Cu", 7.252, 0.883, 8.178], ["Cu", 7.549, 10.444, 8.188], ["Cu", 5.157, 2.277, 8.356], ["Cu", 8.512, 5.26, 8.445], ["Cu", 6.415, 6.668, 8.54], ["Cu", 2.305, 9.28, 8.72], ["Cu", 4.402, 7.968, 8.829], ["Cu", 3.033, 1.439, 9.052], ["Cu", 1.008, 2.771, 9.245], ["Cu", 6.436, 4.193, 9.4], ["Cu", 4.364, 5.573, 9.604], ["Cu", 7.731, 8.393, 9.63], ["Cu", 2.207, 7.03, 9.769], ["Cu", 5.711, 9.761, 9.882], ["Cu", 1.041, 0.383, 10.108], ["Cu", 6.501, 1.825, 10.308], ["Cu", 4.319, 3.228, 10.395], ["Cu", 2.245, 4.607, 10.452], ["Cu", 7.711, 6.026, 10.687], ["Cu", 5.655, 7.397, 10.835], ["Cu", 8.975, 10.153, 10.916], ["Cu", 3.526, 8.792, 10.962], ["Cu", 4.371, 0.827, 11.096], ["Cu", 2.256, 2.223, 11.34], ["Cu", 7.748, 3.624, 11.496], ["Cu", 5.629, 4.996, 11.665], ["Cu", 3.515, 6.405, 11.795], ["Cu", 8.968, 7.82, 11.921], ["Cu", 6.909, 9.18, 12.006], ["Cu", 4.828, 10.555, 12.174], ["Cu", 7.753, 1.207, 12.326], ["Cu", 5.622, 2.621, 12.469], ["Cu", 3.497, 4.027, 12.612], ["Cu", 1.404, 5.416, 12.752], ["Cu", 6.886, 6.801, 12.929], ["Cu", 4.789, 8.191, 13.05], ["Cu", 2.672, 9.581, 13.151], ["Cu", 5.626, 0.23, 13.234], ["Cu", 3.529, 1.626, 13.417], ["Cu", 1.412, 3.017, 13.592], ["Cu", 6.893, 4.411, 13.748], ["Cu", 4.775, 5.808, 13.894], ["Cu", 2.665, 7.204, 14.022], ["Cu", 8.146, 8.594, 14.157], ["Cu", 6.059, 9.971, 14.283], ["Cu", 1.427, 0.629, 14.414], ["Cu", 6.889, 2.022, 14.552], ["Cu", 4.777, 3.422, 14.705], ["Cu", 2.663, 4.818, 14.861], ["Cu", 8.147, 6.208, 15.018], ["Cu", 6.04, 7.597, 15.16], ["Cu", 3.937, 8.986, 15.279], ["Cu", 9.415, 10.375, 15.389], ["Cu", 4.786, 1.029, 15.523], ["Cu", 2.679, 2.422, 15.679], ["Cu", 8.152, 3.815, 15.843], ["Cu", 6.04, 5.212, 15.991], ["Cu", 3.927, 6.608, 16.137], ["Cu", 9.406, 7.997, 16.266], ["Cu", 7.306, 9.381, 16.397]], "upper_crystal": {"fills_the_heights_above_A": 16.468, "vectors_A": [[7.5851, 0.0, 0.0], [2.5284, 10.727, 0.0], [-2.107, 1.3905, 0.1405]], "atoms_A": [["Cu", 4.778, -1.346, 16.397]]}}, "run_times": ["relaxations of the guest in the boundary's holes, on the learned potential PET-MAD (230 atoms): 795 s on 32 vCPUs (Intel Xeon).", "r²SCAN relaxation of the boundary with its guest, in our DFT code (230 atoms): 15 s on one H200.", "r²SCAN single points of the grains' perfect crystals, in our DFT code, 2 runs (1 atoms): 10 to 14 s each on one H200.", "r²SCAN relaxation of the clean boundary, in our DFT code (228 atoms): 11 s on one H200.", "relaxations of the guest in the perfect crystal's holes, on the learned potential PET-MAD (145 atoms): 98 s on 32 vCPUs (AMD EPYC).", "r²SCAN relaxation of the guest in the perfect crystal, in our DFT code, 2 runs (144 to 145 atoms): 13 to 19 s each on one H200.", "r²SCAN single point of the perfect supercell, in our DFT code (144 atoms): 45 s on 16 vCPUs (AMD EPYC).", "r²SCAN single point of the guest in the perfect crystal, in our DFT code (145 atoms): 86 s on one H200.", "r²SCAN single point of the perfect supercell, in our DFT code (144 atoms): 127 s on one H200.", "PBEsol relaxation of the bulk, in our DFT code (1 atoms): 6 s on 16 vCPUs (AMD EPYC).", "PBEsol single point of the guest in the perfect crystal, in our DFT code (145 atoms): 51 s on one H200.", "PBEsol single point of the perfect supercell, in our DFT code (144 atoms): 35 s on one H200.", "RPBE relaxation of the bulk, in our DFT code (1 atoms): 6 s on 16 vCPUs (AMD EPYC).", "RPBE single point of the guest in the perfect crystal, in our DFT code (145 atoms): 93 s on one H200.", "RPBE single point of the perfect supercell, in our DFT code (144 atoms): 41 s on one H200.", "r²SCAN single point of the bicrystal with its guests, in our DFT code (230 atoms): 76 s on one H200.", "PBEsol single point of the bicrystal with its guests, in our DFT code (230 atoms): 43 s on one H200.", "PBEsol single points of the grains' perfect crystals, in our DFT code (1 atoms): 10 s on one H200.", "RPBE single point of the bicrystal with its guests, in our DFT code (230 atoms): 95 s on one H200.", "RPBE single points of the grains' perfect crystals, in our DFT code (1 atoms): 10 s on one H200.", "r²SCAN single point of the bicrystal, in our DFT code (228 atoms): 74 s on one H200.", "PBEsol single point of the bicrystal, in our DFT code (228 atoms): 44 s on one H200.", "RPBE single point of the bicrystal, in our DFT code (228 atoms): 41 s on one H200.", "r²SCAN transmission in our DFT code, 2 runs (331 to 332 atoms): 195 to 204 s each on one H200.", "PBEsol transmission in our DFT code, 2 runs (331 to 332 atoms): 165 to 170 s each on one H200.", "LAK transmission in our DFT code, 2 runs (331 to 332 atoms): 230 to 241 s each on one H200.", "r²SCAN relaxation of the boundary with its guests taken out again, in our DFT code (228 atoms): 17 s on one H200."]}